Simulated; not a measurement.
{"formula": "Mg4Rh2Ag", "space_group": "R-3m", "property": "Bader charges", "method": {"name": "r²SCAN, with Bader's analysis of the density", "program": "our DFT code", "known_error": "In our tests on over 100 crystals, our DFT code's and VASP's mean charges of an element differed by 0.01 e in the median, and by about 0.3 e at most, in perchlorates, where our DFT code's match a calculation with all the electrons."}, "notes": ["A Bader charge is not an oxidation state: in a salt it's usually smaller, and in an alloy it also counts how the atoms share the space.", "Our own script averages the atoms' charges, and gives any maximum of the density on a bond between two like atoms of a non-metal or metalloid to those atoms.", "Electrons between the atoms, as in an electride, count as an atom's unless the density has a maximum there."], "structure": {"cell": {"a": 4.492, "c": 20.917}, "sites": [["Mg", "6c", 0, 0, 0.1326], ["Mg", "6c", 0, 0, 0.3899], ["Rh", "6c", 0, 0, 0.2604], ["Ag", "3a", 0, 0, 0]], "relaxed_in": "r²SCAN", "starting_structure": "a calculated one from the Alexandria database"}, "values": {"mean_charges_e": {"Mg": 1.51, "Rh": -2.56, "Ag": -0.92}, "mean_basin_volumes_Å3": {"Mg": 6.6, "Rh": 36.4, "Ag": 22.6}}, "ground_state": {"method": "r²SCAN", "program": "our DFT code", "energy_above_hull_meV_per_atom": 86, "magnetic_order": "none"}, "run_times": {"this_property": ["Our DFT code, r²SCAN single point with Bader charges (7 atoms, 864 k-points): 17 s on 4 vCPUs (AMD EPYC)."]}}